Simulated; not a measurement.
{"film": "hydrogenated amorphous silicon, with 10% H", "guest": "W", "method": "Plane-wave PAW DFT in our DFT code, at Γ, in fixed periodic cells with one added atom of the guest. Many starts were proposed by a learned potential, and r²SCAN found every structure here, with a cutoff of 330 eV, coarse grids and a held total spin. Energies are single points at those structures, with a free spin and the program's search for lower electronic states, in r²SCAN, r²SCAN+rVV10 and PBEsol at 570 eV, and in HSE06 and DD-PBE0 at 510 eV. (The cutoffs are smooth, and the program's warnings quote their upper ends, 10% higher.) Another method may prefer another site, spin or path than r²SCAN's. DD-PBE0 is PBE0 with 1/ε∞ of exact exchange, here 0.09. A full shell with a wide gap was tested for a magnetic state only in r²SCAN. There is no spin–orbit coupling, and no thermal or zero-point term. A cell's highest filled and lowest empty Kohn–Sham levels are given where they lie at the guest, shifted for its images, which can put them outside the gap.", "cells": "The film is modelled by 6 periodic cells, with no surface, which were chosen from 20 for a low energy, a wide gap and few dangling bonds. First learned NEP potentials quenched them from the melt at a median rate of about 20 K/ps and a chosen density, with springs against gas molecules, and the learned PET-MAD-S 1.6 annealed those. r²SCAN, in an earlier build of our DFT code, then aged each by keeping whichever of over 100 local disturbances lowered it, and r²SCAN+rVV10 relaxed it to zero stress. This record uses 3 of them.", "check_against_measurements": "We found no measured energy of solution or charge level to check these against. Ten ions' bonds in silica, two silicate glasses and As₂Se₃ were a mean of 3.7% from those in X-ray absorption, and mostly too long, which missed our mark of 3%. The measured ions have compensating charges nearby, which these lack, and six are in a glass of another composition.", "known_errors": "Cells scatter by a median 0.14 eV, and in 10 trials another seed's first search moved the stablest energy by a mean of 0.15 eV (each about 6% of a typical one), and at worst by 0.65 eV. In cells four times as large, 9 energies at charge +1 moved by a mean of 0.02 eV (about 1%), 16 at +2 by 0.10 eV (2%), and 10 at higher charges by 0.25 eV (5%), and at worst by 0.53 eV. About a tenth of charged sites have a potential that is centred away from the guest, and can be further off. VASP's r²SCAN, at the same structures, differed from 21 energies of solution by a mean of 0.04 eV (1.5%). A search twice as hard found a site over 0.1 eV lower for 16 of 81 charges, and ended that much higher for 3. Real films have rarer and deeper sites, and other defects, than a few small cells do, and their density may differ.", "film_alone": {"atoms_in_a_cell": {"H": 12, "Si": 108}, "density_g_per_cm3": 2.16, "r²SCAN_permittivity_at_Γ_as_a_median_of_three_cells": {"static": 11.52, "optical": 11.04}, "gap_at_Γ_eV": {"r²SCAN": 1.27, "r²SCAN+rVV10": 1.26, "PBEsol": 1.04, "HSE06": 1.65, "DD-PBE0": 1.51}}, "definitions": "An energy of solution is that of moving one atom from its own crystal (bcc W, relaxed in each semilocal method on a dense mesh), or from the vacuum, to the lowest site found in a cell. Any electrons go to or from the middle of that method's gap. A real contact sets another Fermi level, and each eV higher adds the charge × 1 eV, so a negative energy needn't mean that the metal dissolves. A charge is the whole cell's, and needn't be the guest's oxidation state. Its images are corrected by Kumagai and Oba's scheme. Charges from 0 to +5 were tried. A learned potential relaxed over 100 starts in a cell, in its voids and its bonds, and at each charge r²SCAN relaxed the lowest few and some others. In cell 1 r²SCAN also started from low sites found there for Ba. The guest replaces no atom, so a slow reaction with the film could end lower. A charge has values only if r²SCAN leaves no loose electron, hole or spin in the film in at least half of the cells, though the film's own bonds may take up or give a pair of electrons. A level under 0 or over the gap lies in a band. Two of the film's atoms count as bonded up to 0.33 Å over their covalent radii's sum, unless both are Si, Ge, B or P and they share two or more N, O or C neighbours. A bond is listed as broken or made only if their distance also changes by over 0.5 Å, and a metal's contacts with metals, Si or Ge aren't listed.", "stablest_charge_at_mid-gap": {"r²SCAN": "0", "r²SCAN+rVV10": "0", "PBEsol": "0", "HSE06": "0", "DD-PBE0": "0"}, "its_mean_energy_of_solution_eV": {"from_its_crystal": {"r²SCAN": 0.23, "r²SCAN+rVV10": 0.19, "PBEsol": -0.17}, "from_the_free_atom": {"r²SCAN": -7.7, "r²SCAN+rVV10": -8.16, "PBEsol": -9.32, "HSE06": -7.36, "DD-PBE0": -7.97}}, "references'_moments_μB": {"the_free_atom": 6.0}, "mean_charge_levels_over_the_valence_edge_eV": {"r²SCAN": {"+2/+1": 0.01}, "r²SCAN+rVV10": {"+2/+1": 0.01, "+1/0": 0.35}, "PBEsol": {"+2/+1": -0.01, "+1/0": 0.21}, "HSE06": {"+2/+1": 0.18, "+1/0": 0.54}, "DD-PBE0": {"+2/+1": 0.16, "+1/0": 0.45}}, "methods_agree_on": {"the_stablest_charge": true, "the_sign_from_its_crystal": false, "the_sign_from_the_free_atom": true}, "by_charge": {"0": {"mean_from_its_crystal_eV": {"r²SCAN": 0.23, "r²SCAN+rVV10": 0.19, "PBEsol": -0.17}, "mean_from_the_free_atom_eV": {"r²SCAN": -7.7, "r²SCAN+rVV10": -8.16, "PBEsol": -9.32, "HSE06": -7.36, "DD-PBE0": -7.97}, "r²SCAN_lowest_sites": {"cell 1": {"from_its_crystal_eV": 0.73, "film's_bonds_changed": {"broken": {"Si–Si": 3}}, "neighbours_Å": "Si 2.38, Si 2.54, Si 2.58, Si 2.60, Si 2.69, Si 2.71, Si 2.81, Si 2.89", "cell's_moment_μB": 0, "atoms_within_3.6_Å_of_the_guest_xyz": "Si 2.01 -1.10 -0.66; Si -2.35 -0.85 0.44; Si 0.92 2.26 -0.86; Si -0.04 -1.27 2.26; Si 0.09 1.27 2.37; Si -0.71 0.39 -2.59; Si -1.66 -1.52 -1.67; Si 0.18 -2.73 -0.94; Si -0.32 3.05 0.94"}, "cell 2": {"from_its_crystal_eV": 0.46, "film's_bonds_changed": {"broken": {"Si–Si": 11}, "made": {"Si–H": 1, "Si–Si": 8}}, "neighbours_Å": "Si 2.48, Si 2.53, Si 2.54, Si 2.56, Si 2.58, Si 2.61, Si 2.63, Si 2.67, Si 2.93", "cell's_moment_μB": 0, "lowest_empty_level": {"over_the_film's_valence_edge_eV": 1.2, "share_on_the_guest": 0.24}, "atoms_within_3.6_Å_of_the_guest_xyz": "Si 0.45 -1.47 -1.94; Si -1.85 0.55 1.63; Si -0.65 -2.32 0.81; Si 2.46 -0.67 -0.13; Si 0.85 2.12 -1.18; Si -1.80 -0.46 -1.84; Si 1.17 -1.31 1.96; Si 0.53 2.18 1.45; Si -2.55 1.34 -0.52; Si 2.00 0.82 2.64"}, "cell 3": {"film's_bonds_changed": {"broken": {"Si–H": 5, "Si–Si": 10}, "made": {"Si–H": 3, "Si–Si": 10}}, "neighbours_Å": "H 1.71, H 1.72, H 1.79, Si 2.46, Si 2.52, Si 2.67, Si 2.67, Si 2.68", "cell's_moment_μB": 0, "atoms_within_3.6_Å_of_the_guest_xyz": "H 1.22 1.02 0.64; H -0.49 1.63 0.21; H 1.53 -0.62 -0.68; Si -1.57 0.63 1.78; Si 1.64 -0.56 1.79; Si 0.71 1.67 -1.74; Si 0.70 -1.37 -2.02; Si -1.02 0.28 -2.45; Si -0.50 -2.55 0.63; Si -2.58 0.33 -0.63; H 1.53 -0.63 -3.04; H 0.25 3.09 -1.70"}}}, "+1": {"mean_from_its_crystal_eV": {"r²SCAN+rVV10": 0.47, "PBEsol": 0.13}, "mean_from_the_free_atom_eV": {"r²SCAN": -7.42, "r²SCAN+rVV10": -7.88, "PBEsol": -9.01, "HSE06": -7.08, "DD-PBE0": -7.67}, "r²SCAN_lowest_sites": {"cell 1": {"from_its_crystal_eV": 1.18, "charge_correction_in_that_eV": 0.13, "film's_bonds_changed": {"broken": {"Si–Si": 2}}, "neighbours_Å": "Si 2.40, Si 2.56, Si 2.56, Si 2.58, Si 2.60, Si 2.77, Si 2.87, Si 2.98, Si 2.99", "cell's_moment_μB": 1.0, "guest's_Hirshfeld_moment_μB": 0.32}, "cell 2": {"from_its_crystal_eV": 0.49, "charge_correction_in_that_eV": 0.04, "film's_bonds_changed": {"broken": {"Si–Si": 11}, "made": {"Si–H": 1, "Si–Si": 7}}, "neighbours_Å": "Si 2.48, Si 2.52, Si 2.52, Si 2.59, Si 2.61, Si 2.61, Si 2.61, Si 2.69, Si 2.89", "cell's_moment_μB": 1.0, "guest's_Hirshfeld_moment_μB": 0.3, "atoms_within_3.6_Å_of_the_guest_xyz": "Si 0.50 -1.47 -1.94; Si -0.63 -2.31 0.77; Si -1.83 0.56 1.64; Si 1.12 -1.18 2.01; Si 2.51 -0.71 -0.10; Si 0.91 2.14 -1.18; Si -1.78 -0.46 -1.86; Si 0.59 2.18 1.47; Si -2.51 1.34 -0.53; Si 2.08 0.89 2.69"}, "cell 3": {"charge_correction_in_that_eV": 0.11, "film's_bonds_changed": {"broken": {"Si–H": 5, "Si–Si": 10}, "made": {"Si–H": 3, "Si–Si": 10}}, "neighbours_Å": "H 1.71, H 1.72, H 1.79, Si 2.46, Si 2.52, Si 2.66, Si 2.67, Si 2.67", "cell's_moment_μB": 1.0, "atoms_within_3.6_Å_of_the_guest_xyz": "H 1.21 1.01 0.66; H -0.49 1.64 0.21; H 1.53 -0.61 -0.69; Si -1.57 0.62 1.78; Si 1.64 -0.56 1.79; Si 0.72 1.68 -1.73; Si 0.72 -1.36 -2.02; Si -1.01 0.29 -2.44; Si -0.49 -2.54 0.64; Si -2.58 0.32 -0.63; H 1.53 -0.63 -3.05; H 0.26 3.10 -1.70"}}}, "+2": {"mean_from_its_crystal_eV": {"r²SCAN+rVV10": 1.09}, "mean_from_the_free_atom_eV": {"r²SCAN": -6.8, "r²SCAN+rVV10": -7.26, "PBEsol": -8.48, "HSE06": -6.44, "DD-PBE0": -7.07}, "r²SCAN_lowest_sites": {"cell 1": {"from_its_crystal_eV": 1.82, "charge_correction_in_that_eV": 0.45, "film's_bonds_changed": {"broken": {"Si–Si": 2}}, "neighbours_Å": "Si 2.43, Si 2.52, Si 2.53, Si 2.57, Si 2.61, Si 2.74, Si 2.87, Si 3.04, Si 3.07", "cell's_moment_μB": 0, "atoms_within_3.6_Å_of_the_guest_xyz": "Si 1.93 -1.17 -0.89; Si -0.10 -1.38 2.10; Si -0.07 1.19 2.24; Si -2.44 -0.80 0.21; Si 0.73 2.12 -1.33; Si -1.55 -1.36 -1.81; Si -0.51 2.77 0.55; Si -0.68 0.55 -2.91; Si 0.17 -2.82 -1.22"}, "cell 2": {"from_its_crystal_eV": 0.9, "charge_correction_in_that_eV": 0.3, "film's_bonds_changed": {"broken": {"Si–Si": 11}, "made": {"Si–H": 1, "Si–Si": 8}}, "neighbours_Å": "Si 2.49, Si 2.49, Si 2.52, Si 2.52, Si 2.62, Si 2.64, Si 2.65, Si 2.71, Si 2.86", "cell's_moment_μB": 0, "atoms_within_3.6_Å_of_the_guest_xyz": "Si -0.57 -2.31 0.73; Si 0.56 -1.46 -1.94; Si -1.82 0.58 1.64; Si 1.15 -1.03 1.99; Si -1.75 -0.45 -1.89; Si 0.95 2.16 -1.19; Si 2.55 -0.71 -0.10; Si 0.64 2.19 1.46; Si -2.46 1.35 -0.56"}, "cell 3": {"charge_correction_in_that_eV": 0.41, "film's_bonds_changed": {"broken": {"Si–H": 5, "Si–Si": 10}, "made": {"Si–H": 3, "Si–Si": 10}}, "neighbours_Å": "H 1.71, H 1.72, H 1.79, Si 2.46, Si 2.52, Si 2.67, Si 2.67, Si 2.67", "cell's_moment_μB": 0.0, "guest's_Hirshfeld_moment_μB": 0.01, "atoms_within_3.6_Å_of_the_guest_xyz": "H 1.20 1.03 0.64; H -0.50 1.63 0.20; H 1.54 -0.59 -0.70; Si -1.56 0.63 1.79; Si 1.57 -0.57 1.84; Si 0.70 1.69 -1.74; Si 0.71 -1.35 -2.03; Si -0.51 -2.54 0.64; Si -1.03 0.29 -2.44; Si -2.58 0.32 -0.62; H 1.53 -0.62 -3.05; H 0.24 3.10 -1.70"}}}}, "charges_with_no_value": {"+3": "In r²SCAN a hole lies in the film, or in a new bond between its anions, in most or all of the cells.", "+4": "In r²SCAN a hole lies in the film, or in a new bond between its anions, in most or all of the cells.", "+5": "In r²SCAN a hole lies in the film, or in a new bond between its anions, in most or all of the cells."}, "doubts": ["Some of these results are doubtful; see the notes after them."], "notes_on_the_results": {"doubts": ["No lower charge than the stablest was tried.", "At charge 0 in cell 3, a site that was lower only by the film's own settling was passed over.", "At charge 0, the cells' sites rank quite differently in PBEsol than in r²SCAN, so the mean there is probably too high, and its levels unsure.", "At charge +1 in cell 3, in PBEsol, a hole lies in the film, or in a new bond between its anions.", "At charge +1 in cell 3, in r²SCAN, r²SCAN+rVV10, HSE06 and DD-PBE0, much of the spin lies in the film, away from the guest.", "At charge +1 in cell 3, a site that was lower only by the film's own settling was passed over.", "At charge +2 in cell 3, in r²SCAN, r²SCAN+rVV10, PBEsol, HSE06 and DD-PBE0, a hole lies in the film, or in a new bond between its anions.", "At charge +2 in cell 3, the state in r²SCAN, r²SCAN+rVV10, PBEsol, HSE06 and DD-PBE0 has a moment of about 0 μB, but the structure was found with 2.", "At charge +2 in cell 3, the program questions the state or energy in HSE06 and DD-PBE0 (gap_may_close).", "At charge +2 in cell 3, a site that was lower only by the film's own settling was passed over."]}, "run_times": ["the guest's starting places, by geometry alone, 3 runs: 9 to 10 s each on 4 vCPUs (AMD EPYC 9755).", "relaxations with a learned potential, and not DFT, 36 runs (121 atoms): 4 to 23 s each on one shared H100.", "relaxations at each charge, in r²SCAN at the searches' cutoff, in our DFT code, 3 runs (121 atoms): 283 to 428 s each on one H100.", "relaxations at each charge, in r²SCAN at the searches' cutoff, in our DFT code, 6 runs (121 atoms): 220 to 4,360 s each on 4 vCPUs (AMD EPYC 9755).", "single points in r²SCAN, then r²SCAN+rVV10, then PBEsol, with the search for lower states, in our DFT code, 12 runs (120 to 121 atoms): 88 to 427 s each on 8 vCPUs (AMD EPYC, AMD EPYC 9755).", "single points in HSE06, then DD-PBE0, with the search for lower states, in our DFT code, 3 runs (120 atoms): 24 to 35 s each on one H200.", "relaxations of the film with the guest taken out, in r²SCAN at the searches' cutoff, in our DFT code, 7 runs (120 atoms): 298 to 1,779 s each on 4 vCPUs (AMD EPYC 9755).", "single points in HSE06, then DD-PBE0, with the search for lower states, in our DFT code, 9 runs (121 atoms): 23 to 41 s each on one H100.", "single points in r²SCAN, with the search for lower states, in our DFT code, 6 runs (120 atoms): 74 to 373 s each on 8 vCPUs (AMD EPYC 9755).", "the free atom in r²SCAN, in our DFT code (1 atoms): 44 s on 8 vCPUs (AMD EPYC).", "the free atom in r²SCAN+rVV10, in our DFT code (1 atoms): 45 s on 8 vCPUs (AMD EPYC).", "the free atom in PBEsol, in our DFT code (1 atoms): 18 s on 8 vCPUs (AMD EPYC).", "the free atom in HSE06, in our DFT code (1 atoms): 46 s on 8 vCPUs (AMD EPYC).", "the free atom in DD-PBE0, in our DFT code (1 atoms): 71 s on 8 vCPUs (AMD EPYC 9755).", "the guest's own crystal, relaxed in r²SCAN, in our DFT code (1 atoms): 10 s on 8 vCPUs (AMD EPYC).", "the guest's own crystal, relaxed in r²SCAN+rVV10, in our DFT code (1 atoms): 9 s on 8 vCPUs (AMD EPYC).", "the guest's own crystal, relaxed in PBEsol, in our DFT code (1 atoms): 8 s on 8 vCPUs (AMD EPYC)."]}